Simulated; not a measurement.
{"formula": "Bi4Se2S", "space_group": "R-3m", "property": "optical response and colour of a metal", "method": {"name": "r²SCAN+rVV10", "program": "dft", "known_error": "In our tests on 21 metals, its reflectance near 633 nm missed the measured one by 4 percentage points in the median, but by 19 to 28 in copper, TiN and AuAl₂, and in an earlier test by 38 in VN."}, "notes": ["The spectrum is that of independent particles, without local fields or spin–orbit coupling. The free electrons' damping isn't calculated, but taken as 0.1 eV. The transitions between bands are smeared by 0.1 eV, and their lifetimes, which would smooth peaks and dips, are left out.", "A reflectance is a flat surface's at normal incidence, and the colour is that of its mirror reflection in daylight. They and ε are means over polarisations. The film is free-standing and has that mean ε, and the sunlight is AM1.5G. The sphere is far smaller than the wavelength, and a value for a range is a mean over photon energy.", "Local fields would change ε most for light polarised perpendicular to its layers."], "caution": "Some of these results are doubtful; see the notes after them.", "structure": {"cell": {"a": 4.229, "c": 40.574}, "sites": [["Bi", "6c", 0, 0, 0.1452], ["Bi", "6c", 0, 0, 0.2907], ["Se", "6c", 0, 0, 0.4136], ["S", "3a", 0, 0, 0]], "relaxed_in": "r²SCAN+rVV10", "starting_structure": "a calculated one, made by putting other elements into a structure from the Materials Project or the Crystallography Open Database and relaxing it with the learned potential PET-OMat"}, "values": {"unscreened_plasma_energy_of_free_electrons_eV": null, "polarisation_of_plasmon_and_onset": "none, as they are those of the mean ε", "lowest_plasmon_eV": null, "interband_onset_eV": null, "reflectance_percent": {"450 nm": 55, "550 nm": 48, "633 nm": 46, "650 nm": 45}, "permittivity_at_633_nm": {"ε1": 15, "ε2": 16}, "interband_ε2": {"0.5 eV": 23, "0.75 eV": 21, "1 eV": 18, "1.25 eV": 18, "1.5 eV": 17, "2 eV": 16, "3 eV": 27, "5 eV": 4.9}, "colour_CIELAB": {"L*": 75, "a*": 0, "b*": -7, "C*": 7}, "sunlight_absorbed_by_an_opaque_piece_percent": 51, "daylight_through_a_10_nm_film_percent": 22, "width_of_hyperbolic_range_eV": 0.0, "absorption_of_a_small_sphere_in_water_um2_per_um3": {"400 to 700 nm": 7.4, "700 to 1350 nm": 3.8}, "mean_interband_ε2_from_800_to_2500_nm": 19}, "ground_state": {"method": "r²SCAN+rVV10", "program": "dft", "energy_above_hull_meV_per_atom": 11, "magnetic_order": "none"}, "notes_on_the_results": {"notes": ["In this method it is a semimetal, whose few free carriers depend on how the Fermi level is smeared. Their plasma energy comes out about 1.1 eV (1.2 across c and 0.7 along c), which is too rough to count as a value, and the plasmon gets none either.", "Up to 8 eV, the mean ε₂ of the transitions between bands has a local peak of 28 at 2.8 eV. It is already over 1 at 0.3 eV, the lowest energy that is looked at, so no onset is given.", "At 633 nm, depending on the polarisation, it reflects 48% across c and 42% along c, a contrast of 6 points.", "The absorption of a small sphere of it in water has no strong, clear peak between 0.5 and 5 eV, but rises to 89 μm² per μm³ by 5 eV. The sphere's plasmon needs ε₁ near −3.5 and a small ε₂.", "From 7.35 eV to 8 eV, the highest that is looked at, ε₁ is negative for one polarisation and positive for another, and that is the widest of several such stretches. But to count as hyperbolic it has to be larger in size than ε₂ in both, and no such range is 0.05 eV wide. Within that stretch it comes nearest at 7.48 eV, where ε is −0.29 + 2.8i across c and 0.23 + 2.2i along c.", "The remaining notes are on the crystal's structure and ground state.", "The ground state's bands, in r²SCAN+rVV10, touch or overlap only slightly, and that functional can close a real gap."]}, "run_times": {"this_property": ["r²SCAN+rVV10 single point with independent-particle optics (7 atoms, 392 k-points, 57 empty bands): 14 min on 4 vCPUs (AMD EPYC)."]}}